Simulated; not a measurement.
{"formula": "CaLaCrTiO6", "space_group": "Pc", "property": "band gap and magnetic moments under pressure", "method": {"name": "r²SCAN+U (U = 1 eV on Cr and 1.4 eV on Ti), from cells of slightly less and more volume with the shape and atoms relaxed, at 0 K", "program": "dft", "known_error": "In our tests of r²SCAN on nine mostly stiff crystals without moments, the gap's dE/d ln V was on average 1.0 eV from the measured one and its dE/dP 7 meV per GPa, though a soft crystal's error per GPa can be many times that, and those tests say nothing of a magnet's slopes."}, "notes": ["The remaining notes are on the crystal's structure and ground state.", "In our tests on oxides, the gap in r²SCAN with a U missed measured ones by 0.5 eV on average, and was about as often too wide as too narrow.", "r²SCAN+U can choose the wrong magnetic order, or give one to a crystal that really has none."], "caution": "Some of these results are doubtful; see the notes after them.", "values": {"gap_slope_with_pressure_meV_per_GPa": -11.0, "gap_slope_with_log_volume_eV": 2.09, "least_direct_gap_slope_with_log_volume_eV": 0.46, "log_moment_slope_with_log_volume": 0.21, "hydrostatic_bulk_modulus_GPa": 190}, "structure": {"cell": {"a": 5.449, "b": 5.483, "c": 9.446, "beta": 125.23}, "sites": [["Ca", "2a", 0, 0.2113, 0], ["La", "2a", 0.4877, 0.2764, 0.5009], ["Cr", "2a", 0.7414, 0.2509, 0.2499], ["Ti", "2a", 0.2432, 0.25, 0.7515], ["O", "2a", 0.0602, 0.0304, 0.2857], ["O", "2a", 0.4128, 0.4658, 0.2102], ["O", "2a", 0.4869, 0.0322, 0.7157], ["O", "2a", 0.5663, 0.2625, 0.9985], ["O", "2a", 0.9279, 0.2328, 0.502], ["O", "2a", 0.9963, 0.4611, 0.7896]], "relaxed_in": "r²SCAN+U (U = 1 eV on Cr and 1.4 eV on Ti)", "starting_structure": "a calculated one from the Materials Project"}, "ground_state": {"method": "r²SCAN+U", "program": "dft", "energy_above_hull_meV_per_atom": 2, "band_gap_eV": 2.4, "magnetic_order": "antiferromagnetic"}, "notes_on_the_results": {"notes": ["With 2% less and more volume (steps of 0.02 in ln V), and the shape and atoms relaxed, in the same magnetic order, the pressure changes by +3.98 and −3.64 GPa, which is a bulk modulus of 190 GPa. Each 1% of volume changes a by 0.29%, b by 0.37% and c by 0.32%, and the angles too.", "The r²SCAN+U gap changes by −43 meV when squeezed and by +40 meV when stretched, so dE/d ln V is 2.09 eV and dE/dP is −11.0 meV per GPa.", "The least direct gap changes by −11 meV when squeezed and by +7 meV when stretched, so its dE/d ln V is 0.46 eV and its dE/dP is −2.4 meV per GPa.", "The integral of the spin density's size, which is 0.31 μB per atom, changes by −0.41% when squeezed and by +0.42% when stretched, so d ln m/d ln V is 0.21.", "A slope of under 1 eV in the volume is within the method's error, so even its sign is unsure."]}, "run_times": {"this_property": ["r²SCAN+U relaxation in a fixed cell, 7 runs (20 atoms, 200 k-points, spin-polarised): from 1.9 min (2 steps) to 3.5 min (5 steps) on 16 vCPUs (AMD EPYC), summing to 18 min.", "r²SCAN+U single point with band energies, 3 runs (20 atoms, 200 k-points, spin-polarised): from 77 s (bands at 101 k-points) to 80 s (bands at 63 k-points) on 16 vCPUs (AMD EPYC), summing to 3.9 min.", "Together these used 6.0 vCPU-hours."]}}